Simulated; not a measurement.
{"formula": "HfCo2", "space_group": "Fd-3m", "property": "relaxed structure and ground state", "method": {"name": "RPBE", "program": "dft", "in_general": "The crystal is relaxed with density functional theory in a plane-wave PAW code, using RPBE, a GGA functional, with spin. DFT starts from a learned potential's guess (PET-MAD or PET-OMat) where that lies near the starting structure, and from the starting structure too where the guess goes far. A few collinear magnetic orders are tried wherever a moment survives, and the relaxation keeps the starting symmetry unless such an order lowers it. All this is at 0 K, for perfectly ordered crystals, without zero-point energy, spin–orbit coupling, a Hubbard U or long-range dispersion forces."}, "values": {"volume_Å3_per_atom": 13.99, "density_g_per_cm3": 11.73, "formation_energy_eV_per_atom": -0.335, "band_gap_eV": 0.0, "magnetic_order": "ferromagnetic", "net_spin_moment_μB_per_formula_unit": 1.5, "largest_atomic_spin_moment_μB": 0.92}, "structure": {"origin_choice": 2, "cell": {"a": 6.95}, "sites": [["Hf", "8a", 0.125, 0.125, 0.125], ["Co", "16d", 0.5, 0.5, 0.5]], "relaxed_in": "RPBE", "starting_structure": "a measured one from the Crystallography Open Database", "before_relaxation": {"space_group": "Fd-3m", "origin_choice": 2, "cell": {"a": 6.898}, "sites": [["Hf", "8a", 0.125, 0.125, 0.125], ["Co", "16d", 0.5, 0.5, 0.5]]}}, "measured": ["Measured at an unlisted temperature: a = 6.898 Å (Buschow et al., Journal of the Less-Common Metals 59, 61, 1978; COD 1524140). The relaxed volume is 2.3% larger."], "notes_on_the_results": {"notes": ["Relaxed HfCo₂: space group Fd-3m, 6 atoms in the primitive cell, 13.99 Å³ per atom, 11.73 g/cm³", "Neighbours: Hf has 12 Co at 2.88 Å and 4 Hf at 3.01 Å. Co has 6 Co at 2.46 Å and 6 Hf at 2.88 Å [icosahedron].", "Formation energy: −0.335 eV per atom, from hcp Hf (space group P6_3/mmc) and ferromagnetic hcp Co (space group P6_3/mmc).", "Magnetism: ferromagnetic, with a net moment of 1.50 μB per formula unit (μ₀M = 0.416 T). The moments within atomic spheres, whose radii are about 0.4 of each atom's shortest bond and so grow with it, are Hf −0.17, Co 0.92 μB.", "This is the lowest state found from seven collinear starts. On the structure relaxed from parallel spins, rougher runs with fewer k-points give the states these energies in meV per Co, by the share of Co–Co pairs that are opposed: parallel, 0; no moments, +21; 1/4 at 2.46 Å (0.4 μB on Co), +22. With each relaxed and with the full k-points, the best other state lies 21 meV per Co higher.", "Band gap (RPBE): none, so it is a metal. The density of states at the Fermi level, averaged over about 0.1 eV, is 1.31 per eV per atom. Its spin polarisation is 56%, in favour of the minority spin."]}, "run_times": {"this_calculation": ["RPBE single point, 7 runs (6 atoms): from 4 s (7×7×7 k-mesh, light settings) to 8 s (1,024 k-points, spin-polarised) on 4 vCPUs (AMD EPYC), summing to 36 s.", "RPBE relaxation, 2 runs (6 atoms): 7 s (432 k-points, 5 steps) and 10 s (8×8×8 k-mesh, spin-polarised, 6 steps) on 4 vCPUs (AMD EPYC).", "RPBE single point, 4 runs (spin-polarised, light settings): from 29 s (6 atoms, 7×7×7 k-mesh) to 54 s (12 atoms, 256 k-points) on 4 vCPUs (AMD EPYC), summing to 3.0 min.", "RPBE single point, 2 runs (spin-polarised, light settings): 31 s (6 atoms, 7×7×7 k-mesh) and 34 s (12 atoms, 256 k-points) on 16 vCPUs (AMD EPYC).", "RPBE single point with band energies (6 atoms, 1,024 k-points, bands at 108 k-points, spin-polarised): 11 s on 4 vCPUs (AMD EPYC).", "Together these used 33 vCPU-minutes."]}}